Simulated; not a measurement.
{"formula": "MgV3O8", "space_group": "Cm", "property": "phonon spectrum", "method": {"name": "harmonic phonons by finite displacements in r²SCAN+U", "program": "Our DFT code for the forces and phonopy 4.13 for the interpolation, with our own scripts for the force constants and sums", "known_error": "In our tests of r²SCAN, 11 of 136 crystals with a measured structure had an imaginary mode, and in 7 crystals whose lowest mode was at 20i to 73i cm⁻¹, VASP's lay within 9 cm⁻¹ of it."}, "notes": ["The force constants are from frozen waves at 6 distinct wavevectors, on a superlattice that is at least 7 Å across.", "The LO–TO splitting is from Born charges and ε∞ found by perturbation theory in our DFT code with PBEsol+U, on the crystal as relaxed in PBEsol+U, with a U of 2.4 eV on V, so the longitudinal modes and the highest frequency are less sure than the rest.", "The optical frequencies at Γ are without the shift of the longitudinal modes.", "The zone's boundary is listed only where a wave doubles the cell.", "The dispersion's lines are in the reciprocal axes of the conventional cell, and run from Γ up to the wave that doubles the primitive cell. A point with * is interpolated, which is least sure for the lowest branches, and can make a real mode imaginary. At ζ = 0 the longitudinal modes have their shift for that direction. On a superlattice under 10 Å across, a low mode with * can be off by half or more, as one was in our test of HfVGe.", "A negative frequency is an imaginary one.", "Wavevectors q are in the reciprocal axes of the conventional cell.", "The remaining notes are on the crystal's structure and ground state.", "r²SCAN+U can choose the wrong magnetic order, or give one to a crystal that really has none.", "A U can give moments to a compound with one d electron that really has none, as it does the metal SrVO₃, and VO₂, whose ions really pair."], "caution": "Some of these results are doubtful; see the notes after them.", "values": {"has_imaginary_modes": true, "most_imaginary_frequency_cm-1": -343, "most_imaginary_at": "Γ", "highest_frequency_cm-1": 1059, "optical_frequencies_at_gamma_cm-1": [-343, 140, 140, 152, 182, 210, 212, 237, 247, 279, 289, 292, 297, 304, 329, 358, 378, 384, 389, 424, 444, 474, 479, 482, 485, 522, 530, 651, 698, 732, 763, 891, 1019], "highest_longitudinal_frequency_at_gamma_cm-1": 1054, "frequencies_at_zone_boundary_cm-1": {"q = (1, 0, 0)": [-341, 85, 97, 130, 131, 156, 194, 204, 210, 231, 250, 262, 270, 275, 284, 294, 296, 316, 332, 348, 370, 395, 438, 445, 477, 479, 496, 506, 525, 597, 651, 699, 755, 777, 930, 1023], "q = (0, 0, 1/2)": [-341, 72, 75, 79, 141, 149, 156, 183, 192, 228, 245, 258, 266, 293, 295, 311, 325, 335, 361, 369, 384, 442, 447, 451, 466, 480, 491, 501, 537, 572, 652, 697, 756, 814, 900, 1059], "q = (1, 0, 1/2)": [-340, 22, 104, 124, 142, 151, 164, 191, 223, 232, 235, 268, 271, 277, 289, 314, 318, 340, 342, 352, 377, 423, 440, 442, 452, 480, 499, 503, 542, 594, 652, 697, 704, 801, 915, 1042], "q = (1/2, 1/2, 1/2)": [-72, 127, 145, 163, 166, 184, 196, 212, 239, 247, 295, 304, 321, 331, 341, 359, 371, 377, 382, 401, 410, 422, 428, 447, 472, 479, 485, 509, 532, 653, 677, 720, 759, 796, 901, 1022], "q = (1/2, 1/2, 0)": [104, 132, 140, 149, 166, 190, 197, 204, 221, 238, 286, 303, 310, 332, 343, 362, 367, 379, 387, 397, 406, 420, 433, 462, 472, 482, 492, 496, 520, 658, 671, 723, 763, 797, 899, 1008]}, "dispersion_cm-1": {"(ζ, 0, 0)": {"ζ = 0": [-343, 0, 0, 0, 140, 143, 159, 182, 210, 237, 244, 252, 279, 289, 292, 297, 304, 330, 358, 380, 386, 415, 430, 444, 478, 479, 484, 508, 527, 592, 651, 698, 745, 776, 922, 1023], "ζ = 1/2*": [-342, 51, 54, 107, 137, 145, 165, 200, 210, 239, 242, 255, 276, 281, 290, 295, 301, 323, 341, 371, 378, 398, 433, 444, 479, 480, 488, 508, 529, 593, 651, 698, 750, 777, 926, 1023], "ζ = 1": [-341, 85, 97, 130, 131, 156, 194, 204, 210, 231, 250, 262, 270, 275, 284, 294, 296, 316, 332, 348, 370, 395, 438, 445, 477, 479, 496, 506, 525, 597, 651, 699, 755, 777, 930, 1023]}, "(0, ζ, 0)": {"ζ = 0": [-120, 0, 0, 0, 140, 152, 181, 183, 212, 215, 241, 247, 279, 291, 292, 304, 329, 337, 358, 378, 384, 389, 424, 449, 474, 482, 485, 522, 530, 648, 695, 727, 732, 763, 891, 1019], "ζ = 1/2*": [102, 133, 148, 154, 165, 182, 199, 204, 220, 234, 285, 303, 311, 335, 352, 354, 364, 378, 388, 399, 411, 415, 435, 456, 473, 483, 489, 497, 522, 658, 672, 721, 764, 797, 899, 1008], "ζ = 1": [-341, 85, 97, 130, 131, 156, 194, 204, 210, 231, 250, 262, 270, 275, 284, 294, 296, 316, 332, 348, 370, 395, 438, 445, 477, 479, 496, 506, 525, 597, 651, 699, 755, 777, 930, 1023]}, "(0, 0, ζ)": {"ζ = 0": [-343, 0, 0, 0, 140, 149, 172, 182, 210, 220, 237, 277, 289, 292, 297, 300, 308, 354, 376, 378, 388, 415, 444, 461, 477, 479, 482, 502, 529, 564, 651, 698, 762, 836, 892, 1054], "ζ = 1/4*": [-342, 48, 49, 82, 129, 140, 166, 179, 203, 233, 235, 271, 271, 292, 294, 316, 318, 337, 362, 375, 391, 428, 443, 461, 470, 480, 488, 501, 529, 572, 651, 697, 760, 824, 897, 1056], "ζ = 1/2": [-341, 72, 75, 79, 141, 149, 156, 183, 192, 228, 245, 258, 266, 293, 295, 311, 325, 335, 361, 369, 384, 442, 447, 451, 466, 480, 491, 501, 537, 572, 652, 697, 756, 814, 900, 1059]}}, "density_of_states": {"bin_width_cm-1": 100, "percent_of_modes": [3, 15, 17, 21, 17, 6, 6, 7, 1, 2, 3], "percent_imaginary": 1.7}, "mean_frequency_cm-1": null, "zero_point_energy_meV_per_atom": null, "vibrational_entropy_J_per_K_mol_atoms": null, "isochoric_heat_capacity_J_per_K_mol_atoms": null}, "structure": {"cell": {"a": 12.037, "b": 3.695, "c": 6.428, "beta": 106.34}, "sites": [["Mg", "2a", 0, 0, 0], ["V", "2a", 0.106, 0, 0.581], ["V", "2a", 0.304, 0, 0.0301], ["V", "2a", 0.409, 0, 0.6057], ["O", "2a", 0.0718, 0, 0.3203], ["O", "2a", 0.1598, 0, 0.9578], ["O", "2a", 0.2557, 0, 0.6601], ["O", "2a", 0.3478, 0, 0.3221], ["O", "2a", 0.4465, 0, 0.9318], ["O", "2a", 0.573, 0, 0.6205], ["O", "2a", 0.826, 0, 0.0238], ["O", "2a", 0.9505, 0, 0.6477]], "relaxed_in": "r²SCAN+U (U = 1 eV on V)", "starting_structure": "a calculated one from the Alexandria database"}, "ground_state": {"method": "r²SCAN+U", "program": "our DFT code", "energy_above_hull_meV_per_atom": 66, "magnetic_order": "ferromagnetic", "kind_of_order_is_decided_in_this_method": false}, "notes_on_the_results": {"notes": ["There are imaginary modes at 5 of the 6 wavevectors that were calculated. The lowest calculated mode is 343i cm⁻¹ at Γ. It has 64% of its kinetic energy on V and 35% on O, and moves the atoms mostly along b. O moves furthest. So the crystal, as calculated, would distort at 0 K.", "The sums over the modes don't count as values, since they need every mode to be real. With every imaginary mode, which is 1.7% of all, taken as a real one of the same size, the sums over the zone give a mean frequency of 404 cm⁻¹, a zero-point energy of 75.1 meV per atom, and at 298 K an entropy of 16.8 and a heat capacity of 18.1 J/(K·mol of atoms). The lowest gap in the spectrum runs from 836 to 891 cm⁻¹.", "The forces are those of its calculated ferromagnetic order at 0 K.", "The remaining notes are on the crystal's structure and ground state.", "Another structure of this formula, one from the Materials Project in space group P2_1/c, lies 63 meV per atom below the crystal.", "The magnetic order is undecided, since the lowest states are too close to rank with confidence."]}, "run_times": {"this_property": ["Our DFT code, r²SCAN+U single point, 193 runs (spin-polarised): from 29 s (12 atoms, 512 k-points) to 3.1 min (24 atoms, 256 k-points) on 16 vCPUs (AMD EPYC), summing to 4.3 h.", "Our DFT code, PBEsol+U single point, 5 runs (12 atoms, spin-polarised): from 7 s (36 k-points, light settings) to 32 s (288 k-points) on 4 vCPUs (AMD EPYC), summing to 77 s.", "Our DFT code, PBEsol+U search for the lowest filling of the orbitals, 2 runs (12 atoms, 16 k-points, spin-polarised, light settings): 7 to 22 s each on 4 vCPUs (AMD EPYC).", "Our DFT code, PBEsol+U relaxation (12 atoms, 128 k-points, spin-polarised, 7 steps): 18 s on 16 vCPUs (AMD EPYC).", "Our DFT code, PBEsol+U single point with band energies, 3 runs (12 atoms, 288 k-points, spin-polarised): from 13 s (bands at 11 k-points) to 28 s (bands at 283 k-points) on 16 vCPUs (AMD EPYC), summing to 58 s.", "Our DFT code, PBEsol+U DFPT permittivity and Born charges with their ground state (12 atoms, 288 k-points, further k-points of its own for the field's response, spin-polarised): 59 s on 16 vCPUs (AMD EPYC).", "phonopy, phonon spectrum and thermal properties from given force constants (12 atoms): 5 s on 4 vCPUs (AMD EPYC).", "phonopy, phonon density of states from given force constants (12 atoms): 3 s on 4 vCPUs (AMD EPYC).", "phonopy, phonon dispersion from given force constants (12 atoms): 2 s on 4 vCPUs (AMD EPYC).", "Together these used 69 vCPU-hours."]}}